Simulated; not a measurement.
{"formula": "Na3La2SmS6", "space_group": "C2/m", "property": "relaxed structure and formation energy", "method": {"name": "r²SCAN+rVV10", "program": "our DFT code"}, "notes": ["A learned potential took the relaxation's first steps, and DFT finished it. No distortion of lower symmetry was looked for, except any that an order of spins or orbitals brings, so the crystal may be unstable against one.", "The hull is built from a list of measured and predicted phases of these elements, in the same method. Most of those were relaxed by a learned potential and then loosely by DFT, which in a few left the potential's cell as it was.", "A label such as Na1 counts that element's sites, in the structure's order.", "The formation energy is relative to bcc Na, double hcp La, rhombohedral Sm and orthorhombic S₈.", "Our list of phases has no other structure of this formula, so none was compared.", "Sm is calculated as trivalent, with its 4f electrons held in the core, so their moment and levels are left out. Its PAW file is pslibrary's, regenerated with an added f projector that was set by agreement with VASP.", "Holding 4f in the core leaves false steps in formation energy from one lanthanide to the next. The energy above the hull mostly cancels these steps. A frozen 4f shell overstates the lanthanides' contraction. In our r²SCAN tests against measured cells, insulators' volumes were typically 2% too large with Pr or Nd and 1 to 2% too small with Dy to Tm, against 0.5% too large with Y, La or Lu. Sm's empty 4f level may really lie below the conduction band, and narrow the gap.", "The gap in r²SCAN+rVV10 is usually too narrow, unless a real 4f level lies inside it."], "values": {"formation_energy_eV_per_atom": -2.125, "energy_above_hull_meV_per_atom": 2, "band_gap_eV": 2.73, "gap_is_direct": false, "least_direct_gap_eV": 2.92, "density_g_per_cm3": 3.89, "volume_Å3_per_atom": 24.52, "magnetic_order_without_4f_moments": "none", "dimensions_of_bonding": 3, "is_polar": false, "nearest_neighbours_Å": {"Sm–S": 2.81, "La–S": 2.88, "Na–S": 2.93}, "neighbours": {"Na1": "6 S (4 at 2.93 and 2 at 3.00 Å) [NaS₆ octahedron]", "Na2": "6 S (4 at 2.93 and 2 at 3.00 Å) [NaS₆ octahedron]", "La": "6 S (4 at 2.88 and 2 at 2.89 Å) [LaS₆ octahedron, angles 85 to 94°]", "Sm": "6 S (2 at 2.81 and 4 at 2.82 Å) [SmS₆ octahedron]", "S1": "1 Sm at 2.81 Å, 2 La at 2.88 Å and 3 Na (2 at 2.93 and 1 at 3.00 Å)", "S2": "1 Sm at 2.82 Å, 2 La at 2.88 and 2.89 Å and 3 Na (2 at 2.93 and 1 at 3.00 Å)"}, "lowest_mixture_of_other_formulas": [{"formula": "NaLaS2", "space_group": "R-3m", "share_of_atoms": 0.667, "formation_energy_eV_per_atom": -2.132, "structure_is_from": "the Materials Project"}, {"formula": "NaSmS2", "space_group": "R-3m", "share_of_atoms": 0.333, "formation_energy_eV_per_atom": -2.118, "structure_is_from": "the Materials Project"}], "energy_above_that_mixture_meV_per_atom": 2}, "structure": {"cell": {"a": 7.194, "b": 12.465, "c": 6.987, "beta": 110.08}, "sites": [["Na", "2a", 0, 0, 0], ["Na", "4g", 0, 0.3342, 0], ["La", "4h", 0, 0.1668, 0.5], ["Sm", "2d", 0, 0.5, 0.5], ["S", "4i", 0.2529, 0, 0.7365], ["S", "8j", 0.2423, 0.3371, 0.7382]], "relaxed_in": "r²SCAN+rVV10", "before_relaxation": {"source": "a calculated one from the Alexandria database", "space_group": "C2/m", "cell": {"a": 7.243, "b": 12.544, "c": 7.085, "beta": 109.92}, "sites": [["Na", "2a", 0, 0, 0], ["Na", "4g", 0, 0.3345, 0], ["La", "4h", 0, 0.1668, 0.5], ["Sm", "2d", 0, 0.5, 0.5], ["S", "4i", 0.2507, 0, 0.7319], ["S", "8j", 0.2411, 0.3367, 0.7334]]}}, "notes_on_the_results": {"notes": ["Through its 6 S, each Na shares edges with 6 Na, 4 La and 2 Sm, and corners with 4 La and 2 Sm. Through its 6 S, La shares edges with 6 Na, 3 La and 3 Sm, and corners with 6 Na. Through its 6 S, Sm shares edges with 6 Na and 6 La, and corners with 6 Na.", "No moments survive from a start with parallel spins.", "The band gap is indirect, from a point near k = (0, 0.41, 0) to the zone-boundary point k = (0, 1, 0). At their nearest, the two edges' k-points lie 0.30 Å⁻¹ apart. The least direct gap lies at the zone-boundary point k = (0.5, 0.5, −0.5). Here k is in the reciprocal axes of the conventional cell."], "on_the_method": {"known_error": "On compounds with a large volume per atom in our tests, it missed measured formation enthalpies by 0.06 eV per atom and volumes by 1.7% on average. Its competing phases and elements may have used any of our builds. Put on one zero, their energies agreed within 0.13 meV per atom in nine of ten, but about one magnetic run in fifty ended in another state."}}, "run_times": {"relaxation_and_ground_state": ["The learned potential PET-OMat, first guess at the structure, which DFT may not use (12 atoms): 13 s on 4 vCPUs (AMD EPYC).", "Our DFT code, r²SCAN+rVV10 single point (12 atoms, 36 k-points, spin-polarised): 20 s on 4 vCPUs (Intel Xeon).", "Our DFT code, r²SCAN+rVV10 single point (12 atoms, 135 k-points): 10 s on 16 vCPUs (Intel Xeon).", "Our DFT code, r²SCAN+rVV10 relaxation (12 atoms, 36 k-points, 5 steps): 6 s on 16 vCPUs (Intel Xeon).", "Our DFT code, r²SCAN+rVV10 single point with band energies (12 atoms, 36 k-points, bands at 66 k-points): 10 s on 16 vCPUs (Intel Xeon).", "Our DFT code, r²SCAN+rVV10 single point with band energies, 2 runs (12 atoms, 36 k-points): 15 s (bands at 15 k-points) and 29 s (bands at 21 k-points) on 4 vCPUs (Intel Xeon).", "Together these used 12 vCPU-minutes."]}}